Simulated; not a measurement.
{"formula": "CuP2", "space_group": "P2_1/c", "property": "relaxed structure and ground state", "method": {"name": "PBE+D3", "program": "dft", "in_general": "The crystal is relaxed with density functional theory in a plane-wave PAW code, using PBE+D3, with spin. That is PBE, a GGA functional, with the D3(BJ) correction for dispersion forces. DFT starts from a learned potential's guess (PET-MAD or PET-OMat) where that lies near the starting structure, and from the starting structure too where the guess goes far. A few collinear magnetic orders are tried wherever a moment survives, and the relaxation keeps the starting symmetry unless such an order lowers it. All this is at 0 K, for perfectly ordered crystals, without zero-point energy, spin–orbit coupling or a Hubbard U."}, "values": {"volume_Å3_per_atom": 15.53, "density_g_per_cm3": 4.47, "formation_energy_eV_per_atom": -0.138, "band_gap_eV": 0.74, "least_direct_gap_eV": 0.84, "magnetic_order": "none"}, "structure": {"cell": {"a": 5.744, "b": 4.752, "c": 7.42, "beta": 113.01}, "sites": [["Cu", "4e", 0.1434, 0.0352, 0.4151], ["P", "4e", 0.2442, 0.7232, 0.6961], ["P", "4e", 0.4047, 0.1184, 0.0785]], "relaxed_in": "PBE+D3", "starting_structure": "a measured one from the Crystallography Open Database", "before_relaxation": {"space_group": "P2_1/c", "cell": {"a": 5.802, "b": 4.807, "c": 7.525, "beta": 112.68}, "sites": [["Cu", "4e", 0.1435, 0.0395, 0.4158], ["P", "4e", 0.2493, 0.7212, 0.6989], ["P", "4e", 0.4066, 0.1147, 0.0805]]}}, "measured": ["Measured at an unlisted temperature: a = 5.802 Å, b = 4.807 Å, c = 7.525 Å and β = 112.68° (Acta Chemica Scandinavica 19, 229, 1965; COD 1541349). The relaxed volume is 3.7% smaller. In the measured cell, the relaxed fractional coordinates put every atom within 0.04 Å of its measured place."], "notes_on_the_results": {"notes": ["Relaxed CuP₂: space group P2_1/c, 12 atoms in the primitive cell, 15.53 Å³ per atom, 4.47 g/cm³", "Neighbours: Cu has 4 P at 2.24 to 2.44 Å and 1 Cu at 2.46 Å [CuP₄, with angles of 96 to 119°; 1 more P at 3.25 Å]. P1 has 2 P at 2.19 and 2.21 Å and 3 Cu (1 at 2.29, 1 at 2.35 and 1 at 2.44 Å). P2 has 3 P (1 at 2.19, 1 at 2.20 and 1 at 2.21 Å) and 1 Cu at 2.24 Å.", "Formation energy: −0.138 eV per atom, from fcc Cu (space group Fm-3m) and black P (space group Cmce; measured enthalpies start from red P or else from white P, which lies higher).", "Magnetism: no moments survive from a start with parallel spins.", "Band gap (PBE+D3): 0.74 eV, indirect, from a point near k = (0, 0.33, 0) to a point near k = (0.08, 0, 0.17). The least direct gap is 0.84 eV, at a point near k = (0.01, 0, 0.19). Here k is in the reciprocal axes of the conventional cell."]}, "run_times": {"this_calculation": ["PBE+D3 single point, 2 runs (12 atoms): 6 s (48 k-points, spin-polarised) and 12 s (216 k-points) on 4 vCPUs (AMD EPYC).", "PBE+D3 relaxation (12 atoms, 48 k-points, 7 steps): 12 s on 4 vCPUs (AMD EPYC).", "PBE+D3 single point with band energies (12 atoms, 144 k-points, bands at 178 k-points): 14 s on 16 vCPUs (Intel Xeon).", "PBE+D3 single point with band energies, 3 runs (12 atoms, 144 k-points): from 7 s (bands at 11 k-points) to 10 s (bands at 41 k-points) on 4 vCPUs (AMD EPYC), summing to 25 s.", "s-dftd3, D3 dispersion energies at several volumes (12 atoms): 1 s on 4 vCPUs (AMD EPYC).", "Together these used 7.5 vCPU-minutes."]}}